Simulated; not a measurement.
{"formula": "RbSnClF2", "space_group": "Cm", "property": "electric field gradients and quadrupole couplings", "method": {"name": "r²SCAN+rVV10", "program": "dft", "known_error": "In our tests on 74 crystals, 83 quadrupole couplings of various elements lay typically 10% from the measured ones, and within 25% four times in five, though small ones can be far off."}, "notes": ["The gradients are for atoms at rest. Vzz is the tensor's principal value of largest size. A coupling is the size of eQVzz/h, for the isotope's tabulated quadrupole moment Q (Stone, IAEA, INDC(NDS)-0833, 2021).", "Spin–orbit coupling is left out, which can move the gradients at and beside Sn. In our tests it moved some heavy elements' by next to nothing, and Bi's in Bi₂Se₃ by over half.", "The remaining notes are on the crystal's structure and ground state.", "The gap of a halide in r²SCAN+rVV10 is typically 25 to 35% too narrow, by our tests."], "caution": "The crystal's structure or ground state is in some doubt; see the notes after the results.", "values": {"sites": {"Rb": {"Vzz_1e21_V_per_m2": 3.74, "asymmetry": 0.26, "isotope": "87Rb", "quadrupole_coupling_size_MHz": 12.1, "highest_NQR_line_MHz": 6.1}, "Sn": {"Vzz_1e21_V_per_m2": -21.8, "asymmetry": 0.3}, "Cl": {"Vzz_1e21_V_per_m2": 9.55, "asymmetry": 0.0, "Vzz_axis": "towards a neighbouring Sn", "isotope": "35Cl", "quadrupole_coupling_size_MHz": 18.9, "highest_NQR_line_MHz": 9.43}, "F": {"Vzz_1e21_V_per_m2": 8.05, "asymmetry": 0.21}}}, "structure": {"cell": {"a": 6.671, "b": 6.633, "c": 5.882, "beta": 108.81}, "sites": [["Rb", "2a", 0, 0, 0], ["Sn", "2a", 0.4144, 0, 0.6223], ["Cl", "2a", 0.5151, 0, 0.0935], ["F", "4b", 0.1506, 0.2814, 0.7023]], "relaxed_in": "r²SCAN+rVV10", "starting_structure": "a calculated one, made by putting other elements into a structure from the Materials Project or the Crystallography Open Database and relaxing it with the learned potential PET-OMat"}, "ground_state": {"method": "r²SCAN+rVV10", "program": "dft", "energy_above_hull_meV_per_atom": 53, "magnetic_order": "none"}, "notes_on_the_results": {"notes": ["By Löwdin's projections, Cl's p orbital along the axis of Vzz holds 1.72 electrons, and the two across it 1.93 each on average. These counts move charge from anions to cations, so they compare only between sites with like neighbours, and to about 0.03 electron. In our tests such counts followed large changes of a gradient, but not always those of about 10%.", "The remaining notes are on the crystal's structure and ground state.", "The crystal's relaxation moved far from the starting structure."]}, "run_times": {"this_property": ["r²SCAN+rVV10 single point with electric field gradients (5 atoms, 320 k-points): 19 s on 4 vCPUs (Intel Xeon).", "r²SCAN+rVV10 single point (5 atoms, 320 k-points): 18 s on 4 vCPUs (Intel Xeon).", "Together these used 2.5 vCPU-minutes."]}}